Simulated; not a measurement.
{"formula": "Rh4Pt3Sn", "space_group": "C2/m", "property": "optical response and colour of a metal", "method": {"name": "r²SCAN", "program": "dft", "known_error": "In our tests on 21 metals, its reflectance near 633 nm missed the measured one by 4 percentage points in the median, but by 19 to 28 in copper, TiN and AuAl₂, and in an earlier test by 38 in VN."}, "notes": ["The spectrum is that of independent particles, without local fields or spin–orbit coupling. The free electrons' damping isn't calculated, but taken as 0.1 eV. The transitions between bands are smeared by 0.1 eV, and their lifetimes, which would smooth peaks and dips, are left out.", "A reflectance is a flat surface's at normal incidence, and the colour is that of its mirror reflection in daylight. They and ε are means over polarisations. The film is free-standing and has that mean ε, and the sunlight is AM1.5G. The sphere is far smaller than the wavelength, and a value for a range is a mean over photon energy.", "The lowest plasmon is taken as the first energy at which ε₁ rises through zero with an ε₂ under 2, or under 5 if that zero is sharp."], "values": {"unscreened_plasma_energy_of_free_electrons_eV": 3.61, "least_unscreened_plasma_energy_over_polarisations_eV": 3.5, "polarisation_of_plasmon_and_onset": "none, as they are those of the mean ε", "lowest_plasmon_eV": null, "interband_onset_eV": null, "reflectance_percent": {"450 nm": 64, "550 nm": 70, "633 nm": 74, "650 nm": 75}, "permittivity_at_633_nm": {"ε1": -20, "ε2": 24}, "interband_ε2": {"0.5 eV": 199, "0.75 eV": 111, "1 eV": 74, "1.25 eV": 52, "1.5 eV": 38, "2 eV": 23, "3 eV": 14, "5 eV": 6.0}, "plasmonic_quality_−ε1/ε2_at_633_nm": 0.82, "colour_CIELAB": {"L*": 87, "a*": 0, "b*": 5, "C*": 5}, "sunlight_absorbed_by_an_opaque_piece_percent": 25, "daylight_through_a_10_nm_film_percent": 18, "width_of_hyperbolic_range_eV": 0.0, "absorption_of_a_small_sphere_in_water_um2_per_um3": {"400 to 700 nm": 12, "700 to 1350 nm": 2.4}, "mean_interband_ε2_from_800_to_2500_nm": 85}, "structure": {"cell": {"a": 8.666, "b": 3.947, "c": 7.884, "beta": 117.18}, "sites": [["Rh", "4i", 0.2489, 0, 0.3721], ["Rh", "4i", 0.2502, 0, 0.876], ["Pt", "2a", 0, 0, 0], ["Pt", "4i", 0.4999, 0, 0.7542], ["Sn", "2c", 0, 0, 0.5]], "relaxed_in": "r²SCAN", "starting_structure": "a calculated one from the Alexandria database"}, "ground_state": {"method": "r²SCAN", "program": "dft", "energy_above_hull_meV_per_atom": 69, "magnetic_order": "none"}, "notes_on_the_results": {"notes": ["The free electrons' plasma energy is 3.61 eV (3.7 at 5° from a, 3.6 nearly perpendicular to the ab plane and 3.5 along b). The mean ε₁ first rises through zero at 9.86 eV, but with an ε₂ of 3.4 that is too damped to count as a plasmon. With such a loss a zero counts only if its width is under a fifth of its energy, and this one's width is more than that energy. The mean ε has no plasmon up to 24 eV.", "The mean ε₂ of the transitions between bands is already over 1 at 0.3 eV, the lowest energy that is looked at, so no onset is given.", "At 633 nm, depending on the polarisation, the reflectance runs from 71 to 76%, a contrast of 4 points by the unrounded values.", "The absorption of a small sphere of it in water has no strong, clear peak between 0.5 and 5 eV, but rises to 87 μm² per μm³ by 5 eV. The sphere's plasmon needs ε₁ near −3.5 and a small ε₂.", "From 7.68 eV to 8 eV, the highest that is looked at, ε₁ is negative for one polarisation and positive for another. But to count as hyperbolic it has to be larger in size than ε₂ in both, and no such range is 0.05 eV wide. Within that stretch it comes nearest at 7.84 eV, where ε is −0.28 + 4.6i at 39° from c and 0.10 + 4.1i at 12° from a."]}, "run_times": {"this_property": ["r²SCAN single point with independent-particle optics (8 atoms, 540 k-points, 141 bands, k·p interpolation between the k-points): 5.5 min on 4 vCPUs (Intel Xeon)."]}}